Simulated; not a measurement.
{"material": "amorphous Al₅₁Si₄₉ oxynitride with 22% N", "family": "amorphous high-κ oxides", "design": {"base": "Al", "second": "Si", "second_percent": 49, "third": null, "third_percent": 0, "fourth": null, "fourth_percent": 0, "nitrogen": 22}, "nominal_atomic_percent": {"Al": 19.83, "N": 13.45, "O": 47.67, "Si": 19.05}, "method": "One cell of this glass, which learned potentials quenched from the melt and DFT then relaxed. One cell's values scatter about the glass's. Springs kept the hot anions from pairing. So fast a quench leaves more disorder than a real glass has, and the composition may really crystallise or unmix. VASP then calculated the cells in r²SCAN+rVV10 at one k-point, without spin. A learned potential proposes how the ions follow a strain or a field, and directions in which it slides are pinned. That can leave one cell's modulus a fifth too high. The moduli are Voigt's averages, an upper bound. Neighbours are counted within 1.32 times the cation's usual distance to its three nearest anions, and their means are over the cations. The mean bond length averages each kind of bond's median. The formation energy is from the elements' crystals and molecules, with no correction. The electrons' responses are plain r²SCAN's. The spectrum is of independent electrons on a finer mesh, with the empty bands raised by HSE06's shift. Tauc's line is fitted where α is 30,000 to 200,000 per cm, and no gap is given where it ends well below the cells' lowest transitions. The index is at 633 nm, from ε∞ in a finite field, with that spectrum's dispersion.", "check_against_measurements": {"summary": "Against measurements on dense films and bulk glasses of oxides and oxynitrides, this method's mean error, and its root-mean-square error in a change, were: density 1% low and 5% (45 cases); Young's modulus 18% low and 21% (29 cases); index 1% high and 3% (34 cases); dielectric constant κ 3% low and 37% (76 cases); Tauc gap 13% low and 23% (31 cases, and 1 with no value). Over amorphous materials of all sorts, they were 1% high and 2% for 50 bond lengths, and 1% high and 13% for 53 coordination numbers. No formation energy or thermal conductivity was compared.", "properties": {"density": {"bar": "met", "least_change_taken_as_resolved": "12%"}, "Young's modulus": {"bar": "missed, with an error in a change of 21% (23% among films), against a bar of 11% and 64% for predicting no change", "least_change_taken_as_resolved": "26%"}, "refractive index": {"bar": "missed, with an error in a change of 4.1% among films, against a bar of 3.5% and 19% for predicting no change", "least_change_taken_as_resolved": "7%"}, "dielectric constant κ": {"bar": "missed, with an error in a change of 37% (45% among films), against a bar of 15% and 90% for predicting no change", "least_change_taken_as_resolved": "57%"}, "Tauc gap": {"bar": "missed, with an error in a change of 23%, against a bar of 9% and 39% for predicting no change", "least_change_taken_as_resolved": "26%"}, "mean bond length": {"bar": "missed, with an error in a change of 2.7% among films, against a bar of 2% and 22% for predicting no change", "least_change_taken_as_resolved": "4%"}, "mean coordination number": {"bar": "missed, with an error in a change of 13% (15% among films), against a bar of 10% and 69% for predicting no change", "least_change_taken_as_resolved": "17%"}}}, "atoms_in_the_cell": {"Al": 19, "N": 13, "O": 47, "Si": 19}, "density_g_per_cm3": 2.915, "youngs_modulus_gpa": 134.621, "mean_coordination": 4.237, "mean_bond_length_angstrom": 1.749, "formation_energy_ev_per_atom": -2.607, "static_dielectric_constant": 7.905, "refractive_index": 1.707, "tauc_gap_ev": 5.643, "bulk_modulus_gpa": 87.678, "shear_modulus_gpa": 54.104, "electronic_dielectric_constant": 2.863, "hse06_gap_between_levels_at_gamma_ev": 4.564, "failures": [], "structure_from_the_learned_potential": {"cubic_cell_side_angstrom": 10.455, "positions_angstrom": {"Al": [[5.412, 1.601, 1.99], [1.511, 5.041, 10.449], [9.752, 7.596, 1.247], [8.432, 2.848, 1.39], [6.588, 8.97, 3.896], [10.307, 10.411, 0.378], [9.31, 3.878, 4.396], [0.236, 6.276, 7.975], [6.658, 8.497, 0.391], [6.761, 5.805, 5.324], [8.246, 3.455, 8.487], [3.678, 2.674, 4.933], [5.034, 0.032, 6.033], [1.83, 8.107, 9.762], [0.266, 5.028, 2.443], [0.166, 9.346, 5.987], [3.347, 8.734, 4.3], [4.623, 0.982, 9.821], [8.756, 5.562, 10.094]], "N": [[9.63, 2.264, 8.292], [2.457, 10.029, 3.115], [9.526, 4.913, 8.464], [1.555, 0.746, 0.729], [9.287, 10.191, 9.301], [7.748, 3.891, 10.316], [1.35, 6.115, 6.553], [6.477, 0.5, 7.112], [7.267, 1.501, 1.936], [7.884, 10.268, 4.082], [3.838, 7.341, 5.801], [8.344, 7.538, 10.395], [0.891, 0.054, 7.376]], "O": [[2.304, 8.432, 7.953], [4.207, 6.764, 8.518], [3.003, 4.219, 5.31], [1.369, 6.442, 9.377], [10.046, 7.872, 8.055], [5.273, 4.845, 9.76], [4.281, 0.438, 1.193], [7.183, 7.359, 4.361], [6.173, 4.382, 1.844], [2.912, 8.797, 0.499], [4.986, 1.993, 5.885], [0.09, 0.16, 4.608], [0.725, 3.592, 6.604], [9.256, 9.836, 1.717], [1.536, 6.275, 2.338], [0.405, 8.59, 0.287], [1.672, 8.538, 5.356], [3.289, 0.22, 8.975], [3.373, 10.249, 6.361], [7.013, 3.299, 7.284], [1.298, 3.798, 1.362], [3.819, 5.038, 2.793], [1.464, 3.779, 9.209], [0.506, 4.617, 4.284], [10.148, 5.719, 0.768], [5.225, 2.501, 0.475], [0.781, 1.926, 2.973], [8.872, 2.313, 4.945], [7.605, 8.533, 8.1], [5.293, 8.802, 7.347], [8.539, 5.465, 4.999], [9.836, 1.975, 0.768], [5.503, 7.25, 0.378], [5.91, 4.634, 4.445], [6.196, 6.304, 6.838], [2.364, 1.617, 4.887], [3.782, 7.632, 2.949], [9.555, 8.038, 5.383], [6.779, 9.201, 2.064], [4.669, 2.664, 3.279], [3.247, 5.99, 0.524], [5.051, 2.158, 8.584], [9.173, 3.962, 2.618], [9.442, 6.951, 2.896], [5.072, 9.576, 4.493], [6.06, 9.908, 9.732], [9.061, 0.091, 6.533]], "Si": [[1.513, 4.674, 5.663], [1.499, 0.768, 3.871], [6.461, 9.646, 8.128], [3.123, 6.384, 2.238], [8.96, 0.72, 5.012], [0.897, 2.169, 1.376], [2.316, 7.483, 6.447], [4.585, 6.277, 9.995], [2.753, 10.14, 1.418], [9.871, 0.629, 7.962], [6.076, 3.876, 0.275], [5.933, 2.103, 7.269], [2.491, 10.165, 7.693], [8.862, 7.046, 4.397], [4.906, 7.223, 7.083], [7.918, 0.016, 2.383], [0.264, 3.54, 8.169], [8.945, 8.546, 9.021], [5.164, 4.265, 3.108]]}}, "structure_relaxed_by_dft": {"cubic_cell_side_angstrom": 10.41, "positions_angstrom": {"Al": [[5.4, 1.569, 2.004], [1.489, 5.026, 10.4], [9.701, 7.657, 1.276], [8.398, 2.832, 1.374], [6.536, 8.9, 3.869], [10.264, 10.406, 0.376], [9.277, 3.839, 4.371], [0.237, 6.268, 7.927], [6.622, 8.447, 0.383], [6.739, 5.738, 5.333], [8.196, 3.474, 8.43], [3.66, 2.653, 4.908], [5.025, 0.02, 6.019], [1.836, 8.074, 9.708], [0.249, 5.05, 2.432], [0.152, 9.291, 5.991], [3.333, 8.705, 4.279], [4.639, 0.972, 9.792], [8.726, 5.56, 10.061]], "N": [[9.562, 2.27, 8.247], [2.427, 9.973, 3.101], [9.479, 4.912, 8.417], [1.566, 0.75, 0.722], [9.212, 10.169, 9.276], [7.709, 3.881, 10.261], [1.346, 6.091, 6.51], [6.48, 0.513, 7.075], [7.255, 1.471, 1.911], [7.843, 10.188, 4.067], [3.832, 7.311, 5.762], [8.314, 7.511, 10.359], [0.884, 0.071, 7.367]], "O": [[2.3, 8.409, 7.916], [4.179, 6.756, 8.479], [3.009, 4.205, 5.292], [1.367, 6.421, 9.317], [10.015, 7.872, 7.999], [5.201, 4.797, 9.704], [4.283, 0.407, 1.207], [7.134, 7.295, 4.347], [6.139, 4.375, 1.829], [2.914, 8.741, 0.498], [4.962, 1.979, 5.86], [0.076, 0.14, 4.598], [0.714, 3.569, 6.559], [9.236, 9.73, 1.718], [1.522, 6.298, 2.367], [0.406, 8.575, 0.245], [1.666, 8.521, 5.337], [3.294, 0.245, 8.943], [3.362, 10.223, 6.337], [6.984, 3.336, 7.199], [1.3, 3.794, 1.366], [3.784, 5.014, 2.777], [1.454, 3.762, 9.164], [0.509, 4.591, 4.251], [10.129, 5.699, 0.75], [5.202, 2.473, 0.493], [0.745, 1.909, 2.966], [8.813, 2.285, 4.92], [7.574, 8.478, 8.073], [5.287, 8.783, 7.285], [8.51, 5.415, 4.995], [9.798, 1.944, 0.761], [5.485, 7.187, 0.383], [5.879, 4.596, 4.434], [6.186, 6.27, 6.843], [2.332, 1.613, 4.877], [3.807, 7.613, 2.929], [9.511, 7.984, 5.369], [6.749, 9.137, 2.051], [4.639, 2.642, 3.266], [3.207, 5.966, 0.524], [5.091, 2.163, 8.568], [9.125, 3.953, 2.596], [9.392, 6.89, 2.878], [5.043, 9.547, 4.468], [6.037, 9.87, 9.693], [9.02, 0.064, 6.519]], "Si": [[1.512, 4.653, 5.627], [1.475, 0.753, 3.86], [6.455, 9.615, 8.089], [3.108, 6.376, 2.23], [8.903, 0.692, 4.999], [0.907, 2.168, 1.375], [2.317, 7.455, 6.41], [4.544, 6.24, 9.949], [2.751, 10.09, 1.413], [9.813, 0.639, 7.938], [6.039, 3.854, 0.262], [5.927, 2.113, 7.219], [2.484, 10.144, 7.668], [8.814, 6.997, 4.386], [4.891, 7.196, 7.048], [7.893, 10.401, 2.377], [0.253, 3.529, 8.124], [8.918, 8.516, 8.995], [5.131, 4.245, 3.092]]}}, "run_times": ["melt and quench on the learned potential PET-MAD-S 1.6, 6 runs (98 to 103 atoms): 3,811 to 4,343 s each on 4 vCPUs (Intel Xeon).", "r²SCAN+rVV10 relaxation in VASP, 6 runs (98 to 103 atoms): 164 to 211 s each on 16 vCPUs (Intel Xeon).", "r²SCAN response to a field in VASP, 4 runs (98 to 100 atoms): 434 to 906 s each on 16 vCPUs (AMD EPYC, Intel Xeon).", "r²SCAN+rVV10 force constants in VASP, 4 runs (98 to 100 atoms): 341 to 856 s each on 16 vCPUs (AMD EPYC, Intel Xeon).", "r²SCAN+rVV10 elastic constants in VASP, 6 runs (98 to 103 atoms): 501 to 906 s each on 16 vCPUs (AMD EPYC, Intel Xeon).", "HSE06 levels in VASP, 4 runs (98 to 100 atoms): 95 to 133 s each on 16 vCPUs (AMD EPYC, Intel Xeon).", "r²SCAN optical spectrum in VASP, 4 runs (98 to 100 atoms): 326 to 423 s each on 16 vCPUs (Intel Xeon)."]}